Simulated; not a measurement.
{"formula": "Ca2RhHfO6", "space_group": "P2_1/c", "property": "electric field gradients and quadrupole couplings", "method": {"name": "r²SCAN", "program": "dft", "known_error": "In our tests on 74 crystals, none a known magnet or with a U, 83 quadrupole couplings lay typically 10% from the measured ones, but small ones can be far off, and in four salts with nearly degenerate d orbitals Fe's Mössbauer splittings were mostly 1.6 to 3 times too large."}, "notes": ["The gradients are for atoms at rest. Vzz is the tensor's principal value of largest size. A coupling is the size of eQVzz/h, for the isotope's tabulated quadrupole moment Q (Stone, IAEA, INDC(NDS)-0833, 2021). A site's number counts its element's sites in the structure's order.", "Spin–orbit coupling is left out, which can move the gradients at and beside Hf. In our tests it moved some heavy elements' by next to nothing, and Bi's in Bi₂Se₃ by over half.", "The gradients are those of the magnetic state, whose order, uneven filling of the orbitals or slight distortion can give a site a gradient or an asymmetry that the structure's symmetry forbids. Where it makes a site's atoms differ, the largest is given. An NQR line leaves out the hyperfine field of that order, which would split it.", "The remaining notes are on the crystal's structure and ground state.", "Without a U, r²SCAN can turn an insulating oxide or halide with moments into a metal.", "The magnetic orders were compared without spin–orbit coupling, which is strong on Rh, and can change which is lowest.", "r²SCAN can give a metal moments that are too large, or that the real one lacks, and can choose the wrong order."], "caution": "Some of these results are doubtful; see the notes after them.", "values": {"sites": {"Ca": {"Vzz_1e21_V_per_m2": -2.12, "asymmetry": 0.22, "isotope": "43Ca", "quadrupole_coupling_size_MHz": 2.09, "highest_NQR_line_MHz": 0.445}, "Rh": {"Vzz_1e21_V_per_m2": -15.2, "asymmetry": 0.19}, "Hf": {"Vzz_1e21_V_per_m2": 6.75, "asymmetry": 0.94, "isotope": "177Hf", "quadrupole_coupling_size_MHz": 550, "highest_NQR_line_MHz": 107}, "O1": {"Vzz_1e21_V_per_m2": 7.65, "asymmetry": 0.56, "Vzz_axis": "towards a neighbouring Rh", "isotope": "17O", "quadrupole_coupling_size_MHz": 4.74, "highest_NQR_line_MHz": 1.35}, "O2": {"Vzz_1e21_V_per_m2": 8.01, "asymmetry": 0.29, "Vzz_axis": "towards a neighbouring Rh", "isotope": "17O", "quadrupole_coupling_size_MHz": 4.96, "highest_NQR_line_MHz": 1.46}, "O3": {"Vzz_1e21_V_per_m2": 7.42, "asymmetry": 0.27, "Vzz_axis": "towards a neighbouring Rh", "isotope": "17O", "quadrupole_coupling_size_MHz": 4.59, "highest_NQR_line_MHz": 1.36}}}, "structure": {"cell": {"a": 5.478, "b": 5.628, "c": 9.495, "beta": 125.02}, "sites": [["Ca", "4e", 0.2343, 0.0518, 0.7494], ["Rh", "2a", 0, 0, 0], ["Hf", "2d", 0.5, 0, 0.5], ["O", "4e", 0.1468, 0.2098, 0.4509], ["O", "4e", 0.243, 0.7041, 0.4481], ["O", "4e", 0.3386, 0.029, 0.2441]], "relaxed_in": "r²SCAN", "starting_structure": "a calculated one from the Alexandria database"}, "ground_state": {"method": "r²SCAN", "program": "dft", "energy_above_hull_meV_per_atom": 38, "magnetic_order": "ferromagnetic"}, "notes_on_the_results": {"notes": ["By Löwdin's projections, O1's p orbital along the axis of Vzz holds 1.53 electrons, and the two across it 1.72 each on average; O2's p orbital along the axis of Vzz holds 1.53 electrons, and the two across it 1.73 each on average; O3's p orbital along the axis of Vzz holds 1.54 electrons, and the two across it 1.72 each on average. These counts move charge from anions to cations, so they compare only between sites with like neighbours, and to about 0.03 electron. In our tests an imbalance of under 0.2 electron followed the gradient poorly.", "At Ca, Rh and Hf, a coarser mesh of k-points may change the gradient by up to a quarter, or by 0.04 × 10²¹ V/m² where it is small.", "Where the asymmetry is near 1, Vzz's sign and axis say little."]}, "run_times": {"this_property": ["r²SCAN single point with electric field gradients, 2 runs (20 atoms, spin-polarised): 72 s (378 k-points) and 2.9 min (768 k-points) on 16 vCPUs (AMD EPYC).", "r²SCAN single point (20 atoms, 448 k-points, spin-polarised): 1.7 min on 16 vCPUs (AMD EPYC).", "Together these used 92 vCPU-minutes."]}}